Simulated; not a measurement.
{"material": "amorphous SiO₂/largely crystalline HfO₂ with an oxide layer of 50% Mg and 50% Th", "family": "dipole layers between amorphous silica and largely crystalline hafnia", "design": {"dopant": "Th", "codopant": "Mg", "share": 50}, "added_cations_1e14_per_cm2": {"Mg": 3.63, "Th": 3.63}, "method": "Learned potentials made this structure. NEP89 quenched the two films, and PET-MAD relaxed them, and then, with every mass set to 25 u, melted the middle of the stack at 5000 K, held it at 3200 K for 4.5 ps, cooled it to 1400 K in 9 ps and then to 100 K, and relaxed it. r²SCAN at 500 eV (PAW, Γ point, dipole correction) then relaxed it for up to 12 steps, towards 0.12 eV/Å. Atoms tagged 0 stayed where the potentials put them, and those tagged 2 moved as one body. The undoped stacks' and crystalline oxides' values were calculated beforehand in the DFT code, with the same PAW files. A threshold shift is the vacuum step of a blank, which is the same stack with a layer of HfO₂, less this stack's.", "check_against_measurements": "This method missed its check: for six elements, differences between mean shifts were 0.32 V off, where 0.25 was allowed and predicting no change gives 0.44. That supports a large change's direction, and not its size. The other quantities are unchecked. No measured shift was compared for Th.", "limits": "There is no silicon channel, gate metal or fixed charge, and the layer was put at the interface by hand. The potentials have no explicit long-range electrostatics. PET-MAD's energies favour large dipoles more than r²SCAN's do, so it probably exaggerates differences between layers. The slab's free faces can set its gap. The melt's height is fixed by an assumed volume for each oxide, which the added thickness mostly repeats.", "note": "This is one small glass. Its step scatters from glass to glass by 0.6 to 1.2 V, depending on the layer, so only the mean of many is a prediction. A state's shares are as the DFT code divides it among the atoms, and another division would give other shares.", "zero_of_the_shifts": "The blank only adds HfO₂ to HfO₂, which should shift nothing, yet its vacuum step lies 0.26 ± 0.05 V from that of the stack with no layer, for an unknown cause. So the zero of these shifts is unsure by about that much, and those from the blank were mostly more negative than the measured ones.", "threshold_shift_of_all_cells_V": {"mean": -0.279, "standard_error": 0.066, "cells": 128, "mean_from_the_stack_with_no_layer": -0.014}, "r2SCAN": {"vacuum_step_hafnia_less_silica_eV": -1.525, "slab_gap_eV": 4.366, "highest_filled_state_shares": {"O": 0.94, "Si": 0.04, "Hf": 0.01, "Th": 0.01, "Mg": 0.01}, "lowest_empty_state_shares": {"O": 0.47, "Si": 0.01, "Hf": 0.43, "Th": 0.08, "Mg": 0.02}, "threshold_shift_V": -0.371, "largest_force_left_eV_per_angstrom": 0.063, "dopants": {"Mg": {"effective_coordination_number": 4.31, "oxygen_bond_angstrom": 2.037, "share_of_its_oxygens_on_Si": 0.33, "share_of_its_oxygens_on_Hf": 0.72}, "Th": {"effective_coordination_number": 5.23, "oxygen_bond_angstrom": 2.305, "share_of_its_oxygens_on_Si": 0.6, "share_of_its_oxygens_on_Hf": 0.45}}, "Si_O_Si_bridges": 41, "oxygens_on_one_Si": 14, "O_O_bonds": 0}, "structure_from_the_learned_potentials": {"cell_angstrom": [10.5, 10.5, 29.0], "elements": "O O O O Si Si O Si Si Si Si O O Si O O O O Si O O O Si O O O Si Si O Si Si Si Si O O O O Si O O O Si O Si O O O O Si O O O O O O Si Si O Si O O O O O Si O O O O Si O O Hf O O O O O O O O O O O O O O Hf O Hf O Hf O O Hf O O O O O Hf Hf O Hf O O O O O Hf O Hf Hf Hf O Hf O Hf O Hf O O O O O O Hf Hf Hf O Hf O O O Hf Hf Hf O O O O Hf Hf O Th O Th Mg O Mg Mg O O O O Th Th O O O O O Mg O", "tags": "11100110101111110100100100100100010101110111101110000011010011101010010111211112112221122211221212112121222222211222121212121112221211212112111211111111111111111111", "positions_angstrom": [[1.74, 3.252, 10.742], [7.487, 7.754, 18.223], [1.026, 5.673, 11.15], [1.158, 9.436, 7.321], [10.282, 9.322, 8.127], [8.224, 8.204, 13.378], [4.589, 0.362, 13.718], [3.871, 9.848, 6.635], [2.38, 2.853, 12.216], [7.702, 5.45, 6.587], [3.747, 0.289, 9.583], [4.837, 6.822, 11.291], [4.15, 8.107, 13.317], [9.704, 7.385, 16.135], [2.048, 8.846, 11.59], [2.211, 0.445, 10.114], [6.388, 6.367, 6.387], [1.56, 1.913, 13.153], [8.786, 3.986, 8.98], [4.925, 8.612, 6.465], [10.283, 4.539, 9.292], [4.45, 1.598, 8.957], [5.206, 7.167, 7.148], [0.047, 0.144, 11.613], [5.641, 7.363, 8.713], [8.546, 9.056, 5.547], [5.208, 6.905, 12.883], [4.771, 2.083, 7.443], [7.656, 3.997, 5.852], [1.26, 4.577, 9.94], [1.164, 9.407, 5.709], [3.706, 4.853, 8.043], [9.131, 0.048, 5.95], [4.807, 4.991, 9.268], [3.899, 6.18, 7.108], [8.201, 3.524, 10.37], [9.299, 10.493, 7.58], [7.589, 2.342, 13.516], [8.967, 7.21, 12.41], [10.462, 4.952, 13.431], [9.624, 7.906, 7.667], [1.15, 9.905, 10.745], [5.083, 5.576, 13.733], [9.548, 0.365, 12.814], [4.661, 0.122, 10.98], [0.422, 7.996, 5.301], [3.92, 2.403, 12.034], [7.025, 5.959, 10.623], [5.612, 6.264, 9.944], [3.931, 3.467, 7.212], [6.352, 2.299, 7.311], [4.395, 0.877, 6.4], [0.125, 0.099, 5.244], [2.744, 9.601, 5.45], [8.302, 9.772, 12.922], [2.541, 8.338, 13.03], [9.46, 7.758, 6.031], [8.91, 1.836, 12.682], [7.792, 2.586, 6.658], [8.871, 6.288, 5.811], [7.785, 3.964, 13.62], [6.349, 1.827, 12.613], [6.58, 7.828, 13.408], [8.246, 1.367, 5.668], [4.881, 1.122, 12.34], [8.867, 2.793, 7.869], [4.357, 9.321, 16.248], [2.251, 5.004, 8.742], [7.91, 5.144, 8.192], [1.326, 5.497, 12.75], [3.472, 9.816, 8.223], [0.198, 9.19, 9.66], [1.681, 2.536, 17.491], [9.625, 8.499, 17.351], [1.306, 9.509, 23.754], [8.09, 6.027, 20.054], [0.128, 2.003, 16.191], [3.05, 0.88, 18.126], [5.126, 7.251, 17.836], [6.548, 6.011, 23.756], [0.581, 1.197, 18.767], [0.073, 9.37, 19.702], [1.62, 7.759, 21.937], [9.363, 9.514, 23.704], [9.36, 6.018, 23.711], [5.65, 0.946, 17.8], [2.995, 2.156, 15.819], [5.401, 0.761, 23.325], [4.15, 4.268, 21.744], [7.992, 6.015, 22.234], [2.951, 9.572, 20.122], [4.041, 7.634, 19.571], [4.15, 0.762, 21.739], [6.876, 4.263, 21.941], [6.668, 5.897, 18.464], [6.875, 0.763, 21.94], [1.415, 4.278, 15.804], [4.106, 6.021, 23.702], [5.391, 5.903, 19.933], [0.773, 7.133, 15.948], [5.404, 4.263, 23.328], [1.626, 9.88, 18.577], [6.874, 7.763, 21.943], [4.382, 0.806, 19.648], [1.624, 0.761, 21.936], [9.403, 0.763, 21.75], [9.362, 2.513, 23.705], [6.549, 9.513, 23.756], [1.621, 4.265, 21.931], [2.738, 9.511, 22.22], [4.107, 9.514, 23.694], [9.384, 0.642, 19.702], [2.481, 8.218, 16.06], [0.158, 0.761, 23.331], [9.402, 4.265, 21.751], [5.4, 7.762, 23.329], [2.88, 5.915, 20.003], [0.158, 4.262, 23.332], [8.132, 9.58, 20.125], [0.156, 7.76, 23.335], [8.973, 8.173, 14.857], [1.305, 6.008, 23.755], [10.462, 6.292, 19.239], [1.305, 2.515, 23.748], [8.081, 4.24, 18.133], [3.045, 2.516, 20.112], [6.906, 2.512, 18.448], [2.741, 6.013, 22.223], [7.99, 9.513, 22.233], [4.108, 2.514, 23.693], [9.494, 4.496, 19.578], [6.549, 2.512, 23.752], [5.604, 2.488, 19.929], [2.976, 4.176, 17.89], [7.993, 2.512, 22.231], [9.176, 7.872, 19.441], [2.74, 2.514, 22.218], [5.601, 4.131, 17.888], [0.378, 3.914, 18.299], [9.403, 7.76, 21.75], [1.408, 9.967, 16.582], [4.175, 4.167, 19.573], [6.028, 9.084, 17.558], [4.15, 7.761, 21.741], [9.797, 4.001, 15.499], [2.499, 4.369, 12.991], [9.049, 0.075, 16.057], [1.645, 5.751, 18.336], [5.274, 9.404, 19.409], [5.442, 9.328, 14.485], [4.194, 0.792, 16.439], [2.161, 9.277, 14.262], [7.856, 1.889, 15.07], [3.403, 6.45, 15.88], [2.446, 7.924, 18.164], [8.599, 5.101, 11.841], [3.644, 4.475, 15.35], [8.412, 2.529, 20.059], [1.891, 6.878, 13.304], [8.969, 5.958, 16.279], [6.953, 9.658, 15.852], [10.292, 0.169, 14.22], [1.634, 0.787, 14.72], [8.298, 0.992, 18.007]]}, "structure_after_r2SCAN": {"cell_angstrom": [10.5, 10.5, 29.0], "elements": "O O O O Si Si O Si Si Si Si O O Si O O O O Si O O O Si O O O Si Si O Si Si Si Si O O O O Si O O O Si O Si O O O O Si O O O O O O Si Si O Si O O O O O Si O O O O Si O O Hf O O O O O O O O O O O O O O Hf O Hf O Hf O O Hf O O O O O Hf Hf O Hf O O O O O Hf O Hf Hf Hf O Hf O Hf O Hf O O O O O O Hf Hf Hf O Hf O O O Hf Hf Hf O O O O Hf Hf O Th O Th Mg O Mg Mg O O O O Th Th O O O O O Mg O", "tags": "11100110101111110100100100100100010101110111101110000011010011101010010111211112112221122211221212112121222222211222121212121112221211212112111211111111111111111111", "positions_angstrom": [[1.517, 3.352, 10.751], [6.884, 7.984, 18.068], [0.988, 5.832, 11.08], [1.158, 9.436, 7.321], [10.282, 9.322, 8.127], [7.922, 8.422, 13.27], [4.37, 0.61, 13.699], [3.871, 9.848, 6.635], [2.169, 2.98, 12.215], [7.702, 5.45, 6.587], [3.645, 0.334, 9.556], [4.648, 6.841, 11.297], [3.932, 8.29, 13.264], [9.186, 7.675, 16.063], [1.93, 9.012, 11.523], [2.073, 0.554, 9.976], [6.388, 6.367, 6.387], [1.309, 2.062, 13.126], [8.786, 3.986, 8.98], [4.925, 8.612, 6.465], [10.235, 4.665, 9.252], [4.45, 1.598, 8.957], [5.206, 7.167, 7.148], [-0.109, 0.297, 11.54], [5.641, 7.363, 8.713], [8.546, 9.056, 5.547], [4.968, 7.031, 12.899], [4.771, 2.083, 7.443], [7.656, 3.997, 5.852], [1.204, 4.682, 9.908], [1.164, 9.407, 5.709], [3.706, 4.853, 8.043], [9.131, 0.048, 5.95], [4.771, 5.006, 9.288], [3.899, 6.18, 7.108], [8.176, 3.602, 10.37], [9.299, 10.493, 7.58], [7.368, 2.58, 13.256], [8.818, 7.418, 12.454], [10.315, 5.139, 13.33], [9.624, 7.906, 7.667], [1.018, 10.06, 10.696], [4.761, 5.795, 13.864], [9.272, 0.502, 12.651], [4.46, 0.181, 11.0], [0.422, 7.996, 5.301], [3.672, 2.511, 11.929], [6.914, 6.109, 10.635], [5.489, 6.32, 9.971], [3.931, 3.467, 7.212], [6.352, 2.299, 7.311], [4.395, 0.877, 6.4], [0.125, 0.099, 5.244], [2.744, 9.601, 5.45], [8.004, 9.933, 12.658], [2.338, 8.524, 12.981], [9.46, 7.758, 6.031], [8.674, 1.979, 12.487], [7.792, 2.586, 6.658], [8.871, 6.288, 5.811], [7.669, 4.195, 13.323], [6.109, 2.036, 12.417], [6.326, 7.978, 13.323], [8.246, 1.367, 5.668], [4.661, 1.271, 12.275], [8.867, 2.793, 7.869], [3.85, 9.551, 16.193], [2.251, 5.004, 8.742], [7.91, 5.144, 8.192], [1.209, 5.656, 12.701], [3.472, 9.816, 8.223], [0.115, 9.215, 9.669], [1.043, 2.788, 17.448], [9.118, 8.766, 17.311], [0.482, 9.79, 23.63], [7.343, 6.301, 19.954], [-0.405, 2.278, 16.06], [2.341, 1.076, 18.022], [4.494, 7.583, 17.801], [5.724, 6.291, 23.633], [-0.175, 1.385, 18.569], [-0.659, 9.653, 19.665], [0.796, 8.039, 21.813], [8.54, 9.794, 23.58], [8.536, 6.299, 23.588], [4.975, 1.188, 17.753], [2.467, 2.426, 15.812], [4.577, 1.042, 23.201], [3.327, 4.549, 21.62], [7.169, 6.295, 22.111], [2.174, 9.852, 20.011], [3.328, 7.915, 19.464], [3.327, 1.042, 21.615], [6.052, 4.544, 21.817], [5.956, 6.187, 18.352], [6.051, 1.043, 21.817], [0.896, 4.544, 15.827], [3.283, 6.302, 23.578], [4.66, 6.147, 19.82], [0.244, 7.386, 15.838], [4.581, 4.543, 23.205], [0.876, 10.082, 18.436], [6.051, 8.043, 21.819], [3.636, 1.06, 19.544], [0.8, 1.042, 21.813], [8.579, 1.043, 21.627], [8.538, 2.793, 23.582], [5.726, 9.793, 23.633], [0.797, 4.546, 21.807], [1.915, 9.791, 22.097], [3.284, 9.794, 23.57], [8.642, 0.906, 19.579], [1.971, 8.432, 15.966], [-0.666, 1.041, 23.208], [8.578, 4.546, 21.628], [4.576, 8.042, 23.205], [2.126, 6.204, 19.908], [-0.665, 4.542, 23.208], [7.357, 9.864, 19.964], [-0.668, 8.04, 23.211], [8.499, 8.529, 14.815], [0.481, 6.288, 23.631], [9.738, 6.544, 19.134], [0.481, 2.795, 23.624], [7.372, 4.528, 18.018], [2.243, 2.791, 19.972], [6.202, 2.797, 18.334], [1.917, 6.293, 22.1], [7.167, 9.793, 22.109], [3.284, 2.794, 23.569], [8.758, 4.764, 19.463], [5.725, 2.793, 23.629], [4.838, 2.798, 19.785], [2.302, 4.46, 17.849], [7.169, 2.793, 22.107], [8.493, 8.137, 19.351], [1.916, 2.794, 22.095], [4.89, 4.42, 17.674], [-0.301, 4.134, 18.279], [8.579, 8.04, 21.627], [0.844, 10.202, 16.416], [3.453, 4.44, 19.497], [5.461, 9.413, 17.551], [3.326, 8.041, 21.617], [9.33, 4.31, 15.341], [2.325, 4.498, 12.981], [8.561, 0.401, 15.953], [0.926, 5.987, 18.23], [4.54, 9.685, 19.365], [5.068, 9.53, 14.484], [3.595, 0.992, 16.352], [1.867, 9.488, 14.16], [7.509, 2.178, 14.84], [2.87, 6.679, 15.879], [1.789, 8.185, 18.06], [8.655, 5.379, 11.623], [3.204, 4.677, 15.494], [7.631, 2.797, 19.944], [1.689, 7.061, 13.266], [8.444, 6.249, 16.15], [6.465, 9.948, 15.872], [9.876, 0.323, 14.122], [1.153, 0.971, 14.678], [7.599, 1.297, 17.868]]}, "run_times": ["melt and quench of 2 cells with the learned potential PET-MAD, 64 runs (164 atoms): 2,047 to 6,307 s each on 4 vCPUs (AMD EPYC, Intel Xeon).", "r²SCAN relaxation, 128 runs (164 atoms): 174 to 1,179 s each on 16 vCPUs (AMD EPYC, Intel Xeon).", "HSE06 single point, 4 runs (164 atoms): 700 to 747 s each on 16 vCPUs (AMD EPYC)."]}